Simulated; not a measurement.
{"formula": "Ba2CuTeO6", "space_group": "C2/m", "property": "magnetic order and moments", "units": {"net spin moment": "μB per formula unit", "spin moment of Cu": "μB"}, "notes": ["An atom's calculated moment is the spin within a sphere whose radius is about 0.4 of its shortest bond. That isn't what is measured: in an ionic crystal it leaves out part of the ion's spin, a tenth in one test. So no difference from a measured moment is worked out.", "A ground state's magnetic order is among collinear orders.", "A ground state's net spin moment is of the spins alone.", "A ground state's spin moment of Cu is of the spin within an atomic sphere.", "A hybrid's magnetic order is among a few collinear orders from r²SCAN's search.", "The starting structure is a calculated one from the Open Quantum Materials Database, with 20 atoms in the primitive cell.", "The ground states with a U are in r²SCAN+U (U = 3 eV on Cu).", "Each ground state has the lowest of a few collinear magnetic orders, which needn't be the real crystal's.", "A method without structure_from relaxed the crystal itself. Its time sums all of its runs on this crystal, with any search of magnetic orders. A method with structure_from starts from that ground state, whose runs its time leaves out, and so does one with relaxed_again_from, which then relaxes the crystal by its own method. Runs on elements and free atoms, which many crystals share, are mostly left out too. Machines differ, so like runs' times can differ severalfold. K-points are counted before symmetry."], "caution": "Some of these results are doubtful; see the notes after them.", "calculated": {"the local density approximation": [{"method": "LDA", "program": "our DFT code", "qualified_as": {"net spin moment": "in its own antiferromagnetic order"}, "values": {"magnetic order": "antiferromagnetic", "net spin moment": 0.0, "spin moment of Cu": 0.49}, "vCPU_hours": 6.0, "longest_run": "Our DFT code, LDA single point with band energies (40 atoms, 240 k-points, bands at 171 k-points, spin-polarised): 4.5 min on 16 vCPUs (Intel Xeon)"}], "GGAs": [{"method": "AM05", "program": "VASP 6.6.1", "qualified_as": {"net spin moment": "in its own antiferromagnetic order"}, "values": {"magnetic order": "antiferromagnetic", "net spin moment": 0.0, "spin moment of Cu": 0.5}}, {"method": "BLYP", "program": "our DFT code", "qualified_as": {"net spin moment": "in its own antiferromagnetic order"}, "caution": "Some of these results are doubtful; see the notes after them.", "values": {"magnetic order": "antiferromagnetic", "net spin moment": 0.0, "spin moment of Cu": 0.52}, "vCPU_hours": 2.9, "longest_run": "Our DFT code, BLYP single point with band energies (40 atoms, 72 k-points, bands at 134 k-points, spin-polarised): 1.7 min on 16 vCPUs (AMD EPYC)"}, {"method": "PBE", "program": "VASP 6.6.1", "qualified_as": {"net spin moment": "in its own antiferromagnetic order"}, "caution": "Some of these results are doubtful; see the notes after them.", "values": {"magnetic order": "antiferromagnetic", "net spin moment": 0.0, "spin moment of Cu": 0.53}}, {"method": "PBE", "program": "our DFT code", "qualified_as": {"net spin moment": "in its own antiferromagnetic order"}, "caution": "Some of these results are doubtful; see the notes after them.", "values": {"magnetic order": "antiferromagnetic", "net spin moment": 0.0, "spin moment of Cu": 0.53}, "vCPU_hours": 2.6, "longest_run": "Our DFT code, PBE single point (40 atoms, 96 k-points, spin-polarised): 82 s on 16 vCPUs (Intel Xeon)"}, {"method": "PBEsol", "program": "our DFT code", "qualified_as": {"net spin moment": "in its own antiferromagnetic order"}, "values": {"magnetic order": "antiferromagnetic", "net spin moment": 0.0, "spin moment of Cu": 0.53}, "vCPU_hours": 6.7, "longest_run": "Our DFT code, PBEsol single point with band energies (40 atoms, 96 k-points, bands at 155 k-points, spin-polarised): 3.5 min on 16 vCPUs (AMD EPYC)"}, {"method": "PBEsol", "program": "VASP 6.6.1", "qualified_as": {"net spin moment": "in its own antiferromagnetic order"}, "values": {"magnetic order": "antiferromagnetic", "net spin moment": 0.0, "spin moment of Cu": 0.52}}, {"method": "revPBE", "program": "our DFT code", "qualified_as": {"net spin moment": "in its own antiferromagnetic order"}, "caution": "Some of these results are doubtful; see the notes after them.", "values": {"magnetic order": "antiferromagnetic", "net spin moment": 0.0, "spin moment of Cu": 0.54}, "vCPU_hours": 3.3, "longest_run": "Our DFT code, revPBE single point with band energies (40 atoms, 72 k-points, bands at 134 k-points, spin-polarised): 3.0 min on 16 vCPUs (Intel Xeon)"}, {"method": "RPBE", "program": "our DFT code", "qualified_as": {"net spin moment": "in its own antiferromagnetic order"}, "caution": "Some of these results are doubtful; see the notes after them.", "values": {"magnetic order": "antiferromagnetic", "net spin moment": 0.0, "spin moment of Cu": 0.54}, "vCPU_hours": 2.3, "longest_run": "Our DFT code, RPBE single point with band energies (40 atoms, 72 k-points, bands at 134 k-points, spin-polarised): 96 s on 16 vCPUs (AMD EPYC)"}], "GGAs with dispersion forces": [{"method": "BEEF-vdW", "program": "VASP 6.6.1", "qualified_as": {"net spin moment": "in its own antiferromagnetic order"}, "caution": "Some of these results are doubtful; see the notes after them.", "values": {"magnetic order": "antiferromagnetic", "net spin moment": 0.0, "spin moment of Cu": 0.54}}, {"method": "optB86b-vdW", "program": "VASP 6.6.1", "qualified_as": {"net spin moment": "in its own antiferromagnetic order"}, "values": {"magnetic order": "antiferromagnetic", "net spin moment": 0.0, "spin moment of Cu": 0.52}}, {"method": "optB88-vdW", "program": "VASP 6.6.1", "qualified_as": {"net spin moment": "in its own antiferromagnetic order"}, "values": {"magnetic order": "antiferromagnetic", "net spin moment": 0.0, "spin moment of Cu": 0.52}}, {"method": "PBE+D3", "program": "our DFT code", "qualified_as": {"net spin moment": "in its own antiferromagnetic order"}, "values": {"magnetic order": "antiferromagnetic", "net spin moment": 0.0, "spin moment of Cu": 0.54}, "vCPU_hours": 2.2, "longest_run": "Our DFT code, PBE+D3 relaxation (40 atoms, 40 k-points, spin-polarised, 6 steps): 1.9 min on 16 vCPUs (Intel Xeon)"}, {"method": "rev-vdW-DF2", "program": "VASP 6.6.1", "qualified_as": {"net spin moment": "in its own antiferromagnetic order"}, "values": {"magnetic order": "antiferromagnetic", "net spin moment": 0.0, "spin moment of Cu": 0.52}}, {"method": "revPBE+D3", "program": "our DFT code", "qualified_as": {"net spin moment": "in its own antiferromagnetic order"}, "values": {"magnetic order": "antiferromagnetic", "net spin moment": 0.0, "spin moment of Cu": 0.54}, "vCPU_hours": 2.5, "longest_run": "Our DFT code, revPBE+D3 single point with band energies (40 atoms, 96 k-points, bands at 101 k-points, spin-polarised): 73 s on 16 vCPUs (AMD EPYC)"}, {"method": "rVV10", "program": "VASP 6.6.1", "qualified_as": {"net spin moment": "in its own antiferromagnetic order"}, "values": {"magnetic order": "antiferromagnetic", "net spin moment": 0.0, "spin moment of Cu": 0.53}}, {"method": "vdW-DF-cx", "program": "VASP 6.6.1", "qualified_as": {"net spin moment": "in its own antiferromagnetic order"}, "values": {"magnetic order": "antiferromagnetic", "net spin moment": 0.0, "spin moment of Cu": 0.52}}, {"method": "vdW-DF2", "program": "VASP 6.6.1", "qualified_as": {"net spin moment": "in its own antiferromagnetic order"}, "caution": "Some of these results are doubtful; see the notes after them.", "values": {"magnetic order": "antiferromagnetic", "net spin moment": 0.0, "spin moment of Cu": 0.52}}, {"method": "vdW-DF3-opt2", "program": "VASP 6.6.1", "qualified_as": {"net spin moment": "in its own antiferromagnetic order"}, "values": {"magnetic order": "antiferromagnetic", "net spin moment": 0.0, "spin moment of Cu": 0.52}}], "meta-GGAs": [{"method": "LAK", "program": "VASP 6.6.1", "qualified_as": {"net spin moment": "in its own antiferromagnetic order"}, "values": {"magnetic order": "antiferromagnetic", "net spin moment": 0.0, "spin moment of Cu": 0.69}}, {"method": "MS2", "program": "VASP 6.6.1", "qualified_as": {"net spin moment": "in its own antiferromagnetic order"}, "values": {"magnetic order": "antiferromagnetic", "net spin moment": 0.0, "spin moment of Cu": 0.67}}, {"method": "revTPSS", "program": "VASP 6.6.1", "qualified_as": {"net spin moment": "in its own antiferromagnetic order"}, "values": {"magnetic order": "antiferromagnetic", "net spin moment": 0.0, "spin moment of Cu": 0.58}}, {"method": "r²SCAN", "program": "our DFT code", "qualified_as": {"net spin moment": "in its own antiferromagnetic order"}, "values": {"magnetic order": "antiferromagnetic", "net spin moment": 0.0, "spin moment of Cu": 0.64}, "vCPU_hours": 3.9, "longest_run": "Our DFT code, r²SCAN relaxation (40 atoms, 96 k-points, spin-polarised, 10 steps): 2.4 min on 16 vCPUs (AMD EPYC)"}, {"method": "r²SCAN", "program": "VASP 6.6.1", "qualified_as": {"net spin moment": "in its own antiferromagnetic order"}, "values": {"magnetic order": "antiferromagnetic", "net spin moment": 0.0, "spin moment of Cu": 0.64}}, {"method": "r²SCAN+D3", "program": "our DFT code", "qualified_as": {"net spin moment": "in its own antiferromagnetic order"}, "values": {"magnetic order": "antiferromagnetic", "net spin moment": 0.0, "spin moment of Cu": 0.65}, "vCPU_hours": 4.5, "longest_run": "Our DFT code, r²SCAN+D3 single point with band energies (40 atoms, 96 k-points, bands at 98 k-points, spin-polarised): 2.9 min on 16 vCPUs (AMD EPYC)"}, {"method": "r²SCAN+D4", "program": "our DFT code", "qualified_as": {"net spin moment": "in its own antiferromagnetic order"}, "values": {"magnetic order": "antiferromagnetic", "net spin moment": 0.0, "spin moment of Cu": 0.65}, "vCPU_hours": 3.7, "longest_run": "Our DFT code, r²SCAN+D4 single point with band energies (40 atoms, 96 k-points, bands at 85 k-points, spin-polarised): 2.0 min on 16 vCPUs (AMD EPYC)"}, {"method": "r²SCAN+rVV10", "program": "our DFT code", "qualified_as": {"net spin moment": "in its own antiferromagnetic order"}, "values": {"magnetic order": "antiferromagnetic", "net spin moment": 0.0, "spin moment of Cu": 0.65}, "vCPU_hours": 6.3, "longest_run": "Our DFT code, r²SCAN+rVV10 relaxation (40 atoms, 96 k-points, spin-polarised, 9 steps): 4.0 min on 16 vCPUs (AMD EPYC)"}, {"method": "SCAN", "program": "VASP 6.6.1", "qualified_as": {"net spin moment": "in its own antiferromagnetic order"}, "values": {"magnetic order": "antiferromagnetic", "net spin moment": 0.0, "spin moment of Cu": 0.67}}], "functionals with a Hubbard U": [{"method": "r²SCAN+U", "program": "our DFT code", "qualified_as": {"net spin moment": "in its own antiferromagnetic order"}, "values": {"magnetic order": "antiferromagnetic", "net spin moment": 0.0, "spin moment of Cu": 0.69}, "vCPU_hours": 3.4, "longest_run": "Our DFT code, r²SCAN+U single point with band energies (40 atoms, 96 k-points, bands at 59 k-points, spin-polarised): 4.0 min on 16 vCPUs (Intel Xeon)"}, {"method": "PBEsol with its own U and V", "program": "our DFT code", "structure_from": "r²SCAN", "calculation": "linear response for U and V", "magnetic_order_of_its_ground_state": "antiferromagnetic", "values": {"spin moment of Cu": 0.7}, "vCPU_hours": 20, "longest_run": "Our DFT code, PBEsol+U+V self-consistent Hubbard parameters by DFPT with ground states and bands (40 atoms, 3 k-points, 4-point q-mesh, spin-polarised): 20 min on 60 vCPUs (AMD EPYC)"}, {"method": "r²SCAN with its own U and V", "program": "our DFT code", "structure_from": "r²SCAN", "calculation": "linear response for U and V in r²SCAN", "magnetic_order_of_its_ground_state": "antiferromagnetic", "values": {"spin moment of Cu": 0.75}, "vCPU_hours": 190, "longest_run": "Our DFT code, r²SCAN+U+V self-consistent Hubbard parameters by finite-difference linear response in the cell and a supercell, with ground states and bands (320 atoms, 1 k-point, spin-polarised): 3.2 h on 60 vCPUs (AMD EPYC)"}], "hybrid functionals": [{"method": "B3LYP", "program": "our DFT code", "qualified_as": {"magnetic order": "undecided", "net spin moment": "in its own antiferromagnetic order"}, "caution": "Some of these results are doubtful; see the notes after them.", "values": {"magnetic order": "antiferromagnetic", "net spin moment": 0.0, "spin moment of Cu": 0.69}, "vCPU_hours": 17, "longest_run": "Our DFT code, B3LYP single point (40 atoms, 12 k-points, spin-polarised): 6.5 min on 32 vCPUs (AMD EPYC)"}, {"method": "HSE06", "program": "our DFT code", "qualified_as": {"net spin moment": "in its own antiferromagnetic order"}, "values": {"magnetic order": "antiferromagnetic", "net spin moment": 0.0, "spin moment of Cu": 0.74}, "vCPU_hours": 22, "longest_run": "Our DFT code, HSE06 single point (40 atoms, 12 k-points, spin-polarised): 17 min on 32 vCPUs (Intel Xeon)"}, {"method": "HSE06+D3", "program": "our DFT code", "qualified_as": {"net spin moment": "in its own antiferromagnetic order"}, "values": {"magnetic order": "antiferromagnetic", "net spin moment": 0.0, "spin moment of Cu": 0.74}, "vCPU_hours": 18, "longest_run": "Our DFT code, HSE06+D3 single point (40 atoms, 12 k-points, spin-polarised): 7.5 min on 32 vCPUs (AMD EPYC)"}, {"method": "HSEsol", "program": "our DFT code", "qualified_as": {"net spin moment": "in its own antiferromagnetic order"}, "values": {"magnetic order": "antiferromagnetic", "net spin moment": 0.0, "spin moment of Cu": 0.73}, "vCPU_hours": 56, "longest_run": "Our DFT code, HSEsol relaxation (40 atoms, 12 k-points, spin-polarised, 7 steps): 27 min on 32 vCPUs (AMD EPYC)"}, {"method": "PBE0", "program": "our DFT code", "qualified_as": {"net spin moment": "in its own antiferromagnetic order"}, "values": {"magnetic order": "antiferromagnetic", "net spin moment": 0.0, "spin moment of Cu": 0.74}, "vCPU_hours": 20, "longest_run": "Our DFT code, PBE0 single point (40 atoms, 12 k-points, spin-polarised): 8.7 min on 32 vCPUs (Intel Xeon)"}, {"method": "r²SCAN0", "program": "our DFT code", "qualified_as": {"net spin moment": "in its own antiferromagnetic order"}, "values": {"magnetic order": "antiferromagnetic", "net spin moment": 0.0, "spin moment of Cu": 0.79}, "vCPU_hours": 17, "longest_run": "Our DFT code, r²SCAN0 single point (40 atoms, 12 k-points, spin-polarised): 6.3 min on 32 vCPUs (AMD EPYC)"}, {"method": "r²SCANh", "program": "our DFT code", "qualified_as": {"net spin moment": "in its own antiferromagnetic order"}, "values": {"magnetic order": "antiferromagnetic", "net spin moment": 0.0, "spin moment of Cu": 0.71}, "vCPU_hours": 26, "longest_run": "Our DFT code, r²SCANh single point (40 atoms, 12 k-points, spin-polarised): 18 min on 32 vCPUs (Intel Xeon)"}]}, "without_a_value": [{"methods": ["r²SCAN in ABINIT"]}, {"methods": ["r²SCAN-L in VASP"], "why": "Our set-up doesn't run it."}, {"methods": ["OFR2 in VASP"], "why": "Our set-up doesn't run it."}], "notes_on_the_results": {"notes_on_several_methods": [{"methods": ["BLYP", "PBE", "revPBE", "RPBE", "BEEF-vdW", "vdW-DF2", "B3LYP"], "note": "Its relaxation moved far from the starting structure, so its bonding may differ from the real crystal's."}, {"methods": ["PBEsol in our DFT code", "r²SCAN in our DFT code", "r²SCAN+D3", "r²SCAN+D4", "r²SCAN+rVV10", "PBEsol with its own U and V", "r²SCAN with its own U and V", "HSE06", "HSE06+D3", "HSEsol", "PBE0", "r²SCAN0", "r²SCANh"], "note": "Its relaxed structure has space group P-1."}]}}